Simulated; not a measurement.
{"formula": "GaCr3HfSe8", "space_group": "R3m", "property": "lattice thermal conductivity", "of": {"temperature_K": 300}, "method": {"name": "the phonons' Boltzmann equation with three-phonon, four-phonon and isotope scattering but none by spins, and wave-like tunnelling between branches, on forces from r²SCAN", "program": "The DFT code, phono3py 4.13 and FourPhonon 1.3, with our own scripts for the force constants", "known_error": "In our test of r²SCAN near 300 K on 44 crystals that are bonded in three dimensions, it lay typically 13% above single crystals' measured values and 50% above polycrystals', and one in ten was off by a factor of 2. None of those was a metal or a magnet, or held hydrogen."}, "notes": ["The crystal is taken as perfectly ordered, and any mixing of its elements on one kind of site, as in a solid solution, would usually lower the conductivity, and greatly if their masses differ widely.", "The conductivity is a mean over directions, for the perfect lattice as it is at 0 K, whether or not that survives to this temperature.", "The force constants were fitted to the forces in 54 randomly displaced supercells, with Born charges found by perturbation theory with PBEsol+U, on the crystal as relaxed in that, with a U of 2.8 eV on Cr.", "The forces are those of the antiferromagnetic state that was calculated, at 0 K. Heat that the spins carry is left out, and so is their scattering of phonons. That scattering would lower the lattice's part, above all where the spins are disordered. In our test at 300 K, MnF₂, MnO and MnTe, and NiO and Fe₂O₃ with a U, came out at 0.7 to 1.4 times their measured conductivities, but Cr₂O₃ at 3.4 times.", "The strongest bonds set the cubic forces' share, which says little of a loosely held atom.", "The carriers' medians are weighted by the heat that each mode carries, and that of the free path needn't be the product of the other two. These medians follow whichever modes still carry the heat, so more scattering can raise them.", "Branches are counted from the lowest at each wavevector.", "The phonons' mesh has 729 wavevectors, and a listed mode's share of the heat is that of all its equivalent wavevectors together. The modes nearest Γ also stand for the longer waves that the mesh misses, so their shares, and those of the lowest frequencies, depend on the mesh.", "Tunnelling between branches is in the conductivity, and is left out of the shares of the heat and of the medians.", "An element's sites are numbered in the order in which the structure lists them.", "The heat capacity and the diffusivity too are the vibrations' alone.", "Wavevectors q are in the reciprocal axes of the conventional cell.", "The values leave out spin–orbit coupling.", "The remaining notes are on the crystal's structure and ground state.", "With spin–orbit coupling a gap in r²SCAN is usually too narrow, so it needn't be nearer the real one than the gap without.", "r²SCAN can choose the wrong magnetic order, or give one to a crystal that really has none."], "caution": "The crystal's structure or ground state is in some doubt; see the notes after the results.", "structure": {"cell": {"a": 7.465, "c": 18.258}, "sites": [["Ga", "3a", 0, 0, 0], ["Cr", "9b", 0.1586, 0.8414, 0.4594], ["Hf", "3a", 0, 0, 0.6058], ["Se", "3a", 0, 0, 0.3826], ["Se", "3a", 0, 0, 0.8662], ["Se", "9b", 0.1557, 0.8443, 0.7123], ["Se", "9b", 0.1647, 0.8353, 0.2012]], "relaxed_in": "r²SCAN", "starting_structure": "a guess, made by putting other elements into another crystal's structure, and relaxing or resizing it with learned potentials"}, "values": {"conductivity_W_per_m_K": 6.5, "conductivity_by_axis_W_per_m_K": {"a": 6.4, "b": 6.4, "c": 6.6}, "isotopically_pure_conductivity_W_per_m_K": 6.6, "conductivity_in_100_nm_grains_W_per_m_K": 2.8, "frequency_below_which_heat_is_carried_in_100_nm_grains_cm-1": {"50%": 47, "90%": 109}, "percent_of_heat_by_the_lowest_three_branches_in_100_nm_grains": 74, "lattice_thermal_diffusivity_mm2_per_s": 3.8, "isochoric_heat_capacity_MJ_per_m3_K": 1.72, "heat_carriers": {"median_free_path_nm": 140, "median_speed_km_per_s": 2.2, "median_lifetime_ps": 57, "percent_of_heat_capacity_that_carries_half_the_heat": 0.46}, "frequency_below_which_heat_is_carried_cm-1": {"50%": 33, "90%": 74}, "percent_of_heat_by_frequency_cm-1": {"0 to 20": 16, "20 to 40": 47, "40 to 60": 23, "60 to 80": 6, "80 to 100": 3, "100 to 120": 3, "over 120": 3}, "percent_of_heat_by_branch": {"1": 24, "2": 35, "3": 29, "4": 1, "5": 2, "6": 1, "7 to 39": 7}, "modes_that_carry_the_most_heat": [{"branch": 3, "at": "q = (1/9, 0, 0)", "equivalent_wavevectors": 6, "frequency_cm-1": 24, "speed_km_per_s": 4.1, "lifetime_ps": 130, "percent_of_heat": 6.8}, {"branch": 2, "at": "q = (1/9, 0, 0)", "equivalent_wavevectors": 6, "frequency_cm-1": 14, "speed_km_per_s": 2.4, "lifetime_ps": 370, "percent_of_heat": 6.4}, {"branch": 1, "at": "q = (1/9, 0, 0)", "equivalent_wavevectors": 6, "frequency_cm-1": 12, "speed_km_per_s": 2.2, "lifetime_ps": 300, "percent_of_heat": 4.4}, {"branch": 3, "at": "q = (0, 0, 1/3)", "equivalent_wavevectors": 2, "frequency_cm-1": 25, "speed_km_per_s": 4.1, "lifetime_ps": 180, "percent_of_heat": 3.7}, {"branch": 3, "at": "q = (1/9, 0, 1/3)", "equivalent_wavevectors": 6, "frequency_cm-1": 34, "speed_km_per_s": 3.8, "lifetime_ps": 83, "percent_of_heat": 3.5}, {"branch": 2, "at": "q = (1/9, 0, 1/3)", "equivalent_wavevectors": 6, "frequency_cm-1": 21, "speed_km_per_s": 2.4, "lifetime_ps": 180, "percent_of_heat": 3.0}, {"branch": 1, "at": "q = (0, 1/9, 1/3)", "equivalent_wavevectors": 6, "frequency_cm-1": 20, "speed_km_per_s": 2.3, "lifetime_ps": 180, "percent_of_heat": 2.9}, {"branch": 2, "at": "q = (0, 1/9, 1/3)", "equivalent_wavevectors": 6, "frequency_cm-1": 20, "speed_km_per_s": 2.3, "lifetime_ps": 160, "percent_of_heat": 2.5}], "heat_capacity_weighted_anharmonic_linewidth_percent_of_frequency": 0.72, "cubic_forces_at_classical_thermal_displacements_percent_of_harmonic": 17, "four_phonon_percent_of_heat_carrying_phonons_scattering": 4, "tunnelling_percent_of_conductivity": 1}, "ground_state": {"method": "r²SCAN", "program": "dft", "energy_above_hull_meV_per_atom": 8, "magnetic_order": "antiferromagnetic"}, "notes_on_the_results": {"notes": ["The conductivity would be 4% higher without four-phonon scattering, and unchanged in the relaxation-time approximation.", "Our own correction for the longest sound waves, which phono3py's mesh samples poorly, gives 16% of the conductivity.", "The grains' walls are taken to scatter every phonon. The conductivity in grains includes 0.09 W/(m K) of tunnelling, which was calculated again with the walls' scattering added to the modes' widths.", "By the fitted force constants, the lowest optical mode at Γ is 70 cm⁻¹, with 46% of its kinetic energy on Hf, 41% on Se (22% on Se4) and 11% on Cr; and the lowest mode of the waves that double the cell, at q = (1/2, 0, 1/2), is 42 cm⁻¹, moving the atoms mostly perpendicular to c, with 48% of its kinetic energy on Se (26% on Se4 and 14% on Se3) and 42% on Hf. A mode can be low because its atoms are heavy, so these shares needn't show which atom is held most loosely.", "A separate calculation of its harmonic spectrum, by frozen waves, found no imaginary mode at its own wavevectors.", "The remaining notes are on the crystal's structure and ground state.", "The ground state's band edges weren't searched for again with spin–orbit coupling, so its gap with that may be too wide.", "Without a U, the gap in r²SCAN of a compound with moments on an open d shell can be several times too narrow."]}, "run_times": {"this_property": ["Drawing of randomly displaced supercells: 2 s on 4 vCPUs (AMD EPYC).", "r²SCAN single point, 58 runs (spin-polarised): from 49 s (78 atoms, 2×2×2 k-mesh) to 4.3 min (130 atoms, 2×2×2 k-mesh) on 16 vCPUs (AMD EPYC), summing to 1.9 h.", "PBEsol+U single point, 6 runs (26 atoms, 25 k-points, spin-polarised): 25 to 80 s each on 4 vCPUs (AMD EPYC), summing to 4.7 min.", "PBEsol+U single point, 2 runs (26 atoms, spin-polarised): 18 s (108 k-points) and 22 s (128 k-points) on 16 vCPUs (AMD EPYC).", "PBEsol+U search for the lowest filling of the orbitals (26 atoms, 4 k-points, spin-polarised, light settings): 13 s on 4 vCPUs (AMD EPYC).", "PBEsol+U relaxation (26 atoms, 32 k-points, spin-polarised, 6 steps): 29 s on 16 vCPUs (AMD EPYC).", "PBEsol+U single point with band energies, 2 runs (26 atoms, 108 k-points, spin-polarised): 36 s (bands at 3 k-points) and 57 s (bands at 39 k-points) on 16 vCPUs (AMD EPYC).", "PBEsol+U DFPT permittivity and Born charges with their ground state (26 atoms, 108 k-points, further k-points of its own for the field's response, spin-polarised): 13 min on 16 vCPUs (AMD EPYC).", "phono3py and FourPhonon, phonon Boltzmann transport with three-phonon scattering and randomly sampled four-phonon processes, after a fit of force constants to given forces (13 atoms, 729 three-phonon q-points): 5.6 min on 16 vCPUs (AMD EPYC).", "Together these used 36 vCPU-hours."]}}